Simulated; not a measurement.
{"title": "Selective deposition: the packing of a layer of BuSH [butanethiol] on bare NiSi(010), in the setting Pnma, whose b is the shortest axis", "series": [{"series": "Selective deposition: a layer of BuSH [butanethiol] on each surface", "what_changes": "the surface"}, {"series": "Selective deposition: a layer of each inhibitor on bare NiSi(010), in the setting Pnma, whose b is the shortest axis", "what_changes": "the inhibitor"}], "layer": "a layer of C₄H₉S and H from BuSH, held by S–Si bonds", "equation": "BuSH → C₄H₉S* + H*", "notation": "A star marks what is bound to the surface. The bonds to the face that are named or listed are only those of each molecule's largest fragment.", "method": {"slab": "The slab was cut from the bulk crystal, with 5 atomic layers. The lowest 2 are held at the bulk's places. For this record DFT relaxed all but the 32 held atoms of the slab's 80 (Ni₄₀Si₄₀), in a periodic cell of 10.18 by 11.09 Å at 90° (1.13 nm²) that is 27.5 Å high.", "dft": "Plane-wave PAW DFT, with a cutoff of 510 eV (around which the plane waves fade out), a 2×2 mesh of k-points shifted from Γ by 0.5 and 0.5 of a step, Gaussian smearing of 0.2 eV and a dipole correction. Each gas is one molecule in a box, at the same cutoff. Structures were converged on r²SCAN+rVV10's own forces, nearly always to 0.04 eV/Å, and to 0.1 unless a doubt says otherwise, by our optimiser, in which a learned potential only chooses the next point. Each energy is then a single point with a search for lower electronic states, magnetic ones included. The values in optB88-vdW, rev-vdW-DF2 and RPBE are such single points on r²SCAN+rVV10's structures, and not those methods' own minima or saddles. RPBE has no dispersion term, so can put a state that dispersion binds, as it does a large adsorbed molecule, far too high.", "form": "Its form is the product of a first reaction on the clean face: scission of its S–H bond. Our rule on r²SCAN+rVV10's rates picked it as the likeliest to last, of the forms that were calculated.", "search": "Molecules were added one at a time, from 477 starts in all, which the potential PET-MAD (PET-MAD-S 1.6, learned from r²SCAN without spin), with D3(BJ) added, relaxed and ranked. In that search each took the lowest site that was left, and the earlier ones kept theirs, though DFT may have preferred other sites at each coverage. The best were also annealed from 450 K with a second learned potential. At each listed coverage DFT took a few steps from the best few of each search, and relaxed the lowest. A lower packing may exist.", "lower_forms": "In r²SCAN+rVV10, the search for a precursor's reactions on this layer found the layer with a hole 0.18 eV lower. DFT relaxed each such form, in which molecules or protons have moved. The energies below are the lowest forms', but the structures, their other properties and the run times are the first search's. RPBE wasn't run on all those forms, so some energies lack it."}, "known_errors": ["This method's transition states missed our check against measurements: r²SCAN+rVV10 put 18 of 19, mostly of small molecules on silicon and metals, lower against the gas than experiments do, and was off by 0.38 eV on average (76% of their mean size, or 3.7 decades in a rate at 250 °C), and rev-vdW-DF2 by 0.30 eV (59%). A second check judged r²SCAN+rVV10's mean errors by pass marks that we fixed beforehand. Its measurements are mostly of small molecules, and its desorptions mostly of weakly bound ones, near 200 K. The 55 free-energy barriers to desorption from metals were 22% off, mostly too high, which passes, but is no better than guessing one value for all (rev-vdW-DF2 was 30% off, mostly too low, and misses). Without Au and Ag r²SCAN+rVV10's error is 32%, which would miss. The 31 on bare oxides and graphite were 18% off, which passes (rev-vdW-DF2 was 29% off, and misses). The 20 prefactors of desorption were 1.5 decades off, mostly too high, which only just passes, but is no better than guessing one value for all. The 16 free-energy barriers to a first reaction on metals were 26% off, mostly too low, which misses (rev-vdW-DF2 was 26% off, mostly too low, and misses). The 14 free-energy barriers to a layer's decomposition on metals were 51% off, mostly too high, which misses, and is no better than guessing one value for all (rev-vdW-DF2 was 50% off, and misses). The worst was four times too high, in a perfect layer that left its fragments no free site, and 3 more layers gave no value. The 10 chances that a precursor reacts at a collision were 4.2 decades off, too high in 8, which misses, and is no better than guessing one value for all (rev-vdW-DF2 was 4.0 decades off, too high in 8, and misses). About half of those references are our estimates from the dose that saturates a face, whereas the calculation is for its best site. The 12 chances that H₂ or CH₄ reacts at a collision with a metal were 1.6 decades off, too high in 12, which passes (rev-vdW-DF2 was 1.0 decades off, too high in 10, and passes). The 43 full layers' densities were 27% off, which misses. On metals the outcome was right for 42 of 43 molecules that react on heating, and 18 of 27 that leave whole, which misses. Another 5 of its slowest cases hadn't ended. No rate was checked for a precursor of Mo, Ru or Hf, on a native oxide, or for any precursor on a layer.", "Of 30 random early layers that were searched again, twice as hard and from another seed, 28 (nine on conductors) were compared in r²SCAN+rVV10, as the other two had since been given another form. The full layer's count changed in 10 (36%), by one molecule in seven and by two in three, so its density is rough. At the same coverage the mean energy of adding moved by 0.05 eV on average (4% of its mean size), either way. The first molecule's moved by over 0.1 eV in five, and by 0.69 eV (32%) at most.", "This five-layer slab takes a (1×2) distortion of up to 0.5 Å, which is calculated and not a measured one, and an adsorbate can change it.", "Every molecule takes one form, that of the first on the clean face, and counts only if it lies about as close to the face as that. Later reactions, such as further bonds to the face or cross-links, are left out, as are the barriers to adding each molecule. The cell holds a whole number of molecules, so the density comes in steps of 0.89 per nm². A real layer has disorder and gaps that so small a cell can't show.", "Energies are electronic ones, extrapolated to no smearing, with no zero-point, thermal or entropy terms and no spin–orbit coupling. They hold for this slab and coverage, and the slab's size wasn't varied for this case.", "These are calculated steps on ideal slabs, and no forecast of whether or where a film grows, even where the methods agree. A rule that we built on such steps called 22 of 50 published cases of selective deposition rightly (44%), where always saying “no selectivity” gets 25.", "The NiSi(010) slab isn't in its lowest form. The values here count from the slab as it was prepared, unless they say otherwise. We didn't test whether a state has taken a lower form."], "coverages": {"about": "An energy of adding is the equation's, for each molecule that was added since the row before, and is negative where that is favourable. Heights are those of each molecule's top atom above the clean face's four highest heavy atoms. The hidden share and the widest opening (a circle's diameter) are of the molecules' van der Waals spheres, seen from straight above. The spacing is the mean distance to the nearest molecule's foot. Charges are Bader's, for each molecule's largest fragment. All but the energies are r²SCAN+rVV10's.", "in_order": [{"molecules": 0, "per_nm2": 0.0, "dipole_e_Å": 0.08, "work_function_eV": 4.8}, {"molecules": 1, "per_nm2": 0.9, "energy_of_adding_eV": {"r²SCAN+rVV10": -2.58, "rev-vdW-DF2": -2.29, "optB88-vdW": -2.4, "RPBE": -1.03}, "bonds_to_the_face": {"S–Si": {"for_each_molecule": 2.0, "mean_Å": 2.33}}, "heights_Å": [5.1], "spacing_Å": 10.2, "hidden_share": 0.33, "widest_opening_Å": 7.0, "charge_e": -0.65, "dipole_e_Å": 0.47, "work_function_eV": 4.19}, {"molecules": 2, "per_nm2": 1.8, "bonds_to_the_face": {"S–Ni": {"for_each_molecule": 1.0, "mean_Å": 2.46}, "S–Si": {"for_each_molecule": 1.0, "mean_Å": 2.19}}, "heights_Å": [4.7, 4.8], "spacing_Å": 4.0, "hidden_share": 0.67, "widest_opening_Å": 3.3, "charge_e": -0.6, "dipole_e_Å": 0.59, "work_function_eV": 3.99}, {"molecules": 3, "per_nm2": 2.7, "bonds_to_the_face": {"S–Ni": {"for_each_molecule": 1.0, "mean_Å": 2.4}, "S–Si": {"for_each_molecule": 1.0, "mean_Å": 2.22}}, "heights_Å": [4.7, 5.0, 6.5], "spacing_Å": 4.2, "hidden_share": 0.86, "widest_opening_Å": 2.0, "charge_e": -0.59, "dipole_e_Å": 0.78, "work_function_eV": 3.71}, {"molecules": 4, "per_nm2": 3.5, "bonds_to_the_face": {"S–Ni": {"for_each_molecule": 1.2, "mean_Å": 2.33}, "S–Si": {"for_each_molecule": 0.8, "mean_Å": 2.23}}, "heights_Å": [5.0, 6.4, 6.4, 6.5], "spacing_Å": 4.1, "hidden_share": 0.95, "widest_opening_Å": 1.4, "charge_e": -0.51, "dipole_e_Å": 0.85, "work_function_eV": 3.62}, {"molecules": 5, "per_nm2": 4.4, "is": "the full layer", "bonds_to_the_face": {"S–Ni": {"for_each_molecule": 1.6, "mean_Å": 2.27}, "S–Si": {"for_each_molecule": 0.6, "mean_Å": 2.32}}, "heights_Å": [6.2, 6.7, 7.1, 7.6, 7.7], "spacing_Å": 3.9, "hidden_share": 0.97, "widest_opening_Å": 0.8, "charge_e": -0.44, "dipole_e_Å": 1.08, "work_function_eV": 3.22}, {"molecules": 6, "per_nm2": 5.3, "is": "one more than the full layer", "bonds_to_the_face": {"S–Ni": {"for_each_molecule": 1.3, "mean_Å": 2.34}, "S–Si": {"for_each_molecule": 0.5, "mean_Å": 2.23}}, "heights_Å": [7.1, 7.4, 7.5, 7.6, 7.6, 7.9], "spacing_Å": 3.8, "hidden_share": 0.99, "widest_opening_Å": 0.4, "charge_e": -0.47, "dipole_e_Å": 1.01, "work_function_eV": 3.35}]}, "full_layer": {"criterion": "By our own criterion the layer is full once further molecules would each gain over 1.6 eV less than the first, on average. That includes 0.1 eV, as its first molecule lies deeper than in the separate calculation on the clean face. The rest is, roughly and within bounds of our own, how much more weakly a molecule could bind and still be taken up and stay at 200 °C.", "molecules": 5, "per_nm2": 4.4, "count_by_each_method_among_the_listed_coverages": {"r²SCAN+rVV10": 5, "rev-vdW-DF2": 5, "optB88-vdW": 5, "RPBE": 5}}, "values": [{"quantity": "the energy of adding the first molecule", "eV": {"r²SCAN+rVV10": -2.58, "rev-vdW-DF2": -2.29, "optB88-vdW": -2.4, "RPBE": -1.03}, "agreement": "The slab's 3 methods with dispersion agree on the sign, and span 0.29 eV, or 11% of r²SCAN+rVV10's value. RPBE, without dispersion, has the same sign as r²SCAN+rVV10."}, {"quantity": "the mean energy of adding a molecule, up to the full layer", "eV": {"r²SCAN+rVV10": -1.97, "rev-vdW-DF2": -1.75, "optB88-vdW": -1.85, "RPBE": -0.37}, "agreement": "The slab's 3 methods with dispersion agree on the sign, and span 0.22 eV, or 11% of r²SCAN+rVV10's value. RPBE, without dispersion, has the same sign as r²SCAN+rVV10."}], "notes": ["On a 3×3 mesh of k-points, r²SCAN+rVV10 moves the first molecule's energy by +0.07 eV (3%).", "On a 3×3 mesh of k-points, r²SCAN+rVV10 moves the full layer's mean energy by +0.02 eV (1%)."], "structure": {"about": "The full layer as r²SCAN+rVV10 relaxed it, in Å, without the hydrogens on carbon. The vacuum lies along +z.", "cell_in_the_plane": [[10.18, 0.0], [0.0, 11.09]], "molecules": ["C 8.14 -2.98 17.79; C 8.27 -1.49 17.50; C 7.88 -1.15 16.06; C 8.13 0.32 15.76; S 7.65 0.68 14.00; H 1.94 1.72 13.96", "C 5.06 1.33 18.30; C 6.03 2.41 17.85; C 5.78 2.84 16.41; C 6.91 3.68 15.83; S 6.37 4.76 14.44; H 4.28 1.01 14.04", "C 3.65 5.11 18.73; C 4.56 6.04 17.93; C 4.00 6.34 16.54; C 4.85 7.38 15.83; S 4.21 7.76 14.17; H 1.51 7.19 13.92", "C -0.17 3.33 19.41; C 0.58 2.84 18.18; C 0.56 3.86 17.05; C 1.33 3.38 15.82; S 1.08 4.61 14.47; H 9.28 6.71 13.95", "C 2.31 -1.07 19.42; C 1.96 -1.91 18.20; C 1.84 -1.07 16.93; C 1.35 -1.90 15.75; S 1.05 -0.80 14.31; H 7.02 7.30 13.94"], "atoms_of_the_face_that_they_are_bonded_to": "Ni 2.44 4.53 12.66; Ni 2.40 9.97 12.56; Ni 7.55 4.46 12.57; Ni 7.50 10.07 12.49; Ni 5.07 3.93 12.75; Ni 4.95 9.30 12.60; Ni 10.14 3.88 12.64; Ni 10.12 9.44 12.51; Si 1.67 2.36 12.65; Si 1.54 7.82 12.58; Si 6.72 2.38 12.48; Si 6.75 7.94 12.63; Si 4.10 0.35 12.70; Si 4.10 6.04 12.67; Si 9.20 0.40 12.44; Si 9.17 6.01 12.64"}, "run_times": ["search for a layer's packing with the learned potential PET-MAD and D3(BJ), 8 runs (95 to 200 atoms): 273 to 635 s each on 32 vCPUs (AMD EPYC).", "r²SCAN+rVV10 relaxation, with the learned potential PET-MAD choosing the steps, 3 runs (80 to 140 atoms): 53 to 804 s each on 16 vCPUs (AMD EPYC, Intel Xeon).", "r²SCAN+rVV10 single point, with a search for lower electronic states, 13 runs (80 to 185 atoms): 453 to 1,908 s each on 16 vCPUs (AMD EPYC, Intel Xeon).", "anneals by molecular dynamics, and relaxations with a learned potential, and not DFT, 7 runs (95 to 185 atoms): 57 to 155 s each on one shared H100.", "r²SCAN+rVV10 start of a relaxation, with the learned potential PET-MAD choosing the steps, 35 runs (95 to 185 atoms): 60 to 438 s each on 16 vCPUs (AMD EPYC, Intel Xeon).", "r²SCAN+rVV10 relaxation of a molecule in the DFT code, with the learned potential PET-MAD choosing the steps (15 atoms): 36 s on 8 vCPUs (AMD EPYC).", "r²SCAN+rVV10 single point of a molecule in the DFT code, with a search for lower electronic states (15 atoms): 39 s on 8 vCPUs (AMD EPYC).", "search for a layer's weakest molecule with the learned potential PET-MAD and D3(BJ) (155 atoms): 208 s on 16 vCPUs (AMD EPYC).", "rev-vdW-DF2 single point, with a search for lower electronic states, 8 runs (80 to 170 atoms): 200 to 659 s each on 16 vCPUs (AMD EPYC, Intel Xeon).", "optB88-vdW single point, with a search for lower electronic states, 8 runs (80 to 170 atoms): 263 to 681 s each on 16 vCPUs (AMD EPYC, Intel Xeon).", "RPBE single point, with a search for lower electronic states, 8 runs (80 to 170 atoms): 189 to 627 s each on 16 vCPUs (AMD EPYC, Intel Xeon).", "rev-vdW-DF2 single point of a molecule in the DFT code, with a search for lower electronic states (15 atoms): 28 s on 8 vCPUs (AMD EPYC).", "optB88-vdW single point of a molecule in the DFT code, with a search for lower electronic states (15 atoms): 29 s on 8 vCPUs (AMD EPYC).", "RPBE single point of a molecule in the DFT code, with a search for lower electronic states (15 atoms): 17 s on 8 vCPUs (AMD EPYC)."]}